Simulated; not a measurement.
{"formula": "MgHgZn2Se4", "space_group": "I-42m", "property": "lattice thermal conductivity", "of": {"temperature_K": 600}, "method": {"name": "the phonons' Boltzmann equation with three-phonon, four-phonon and isotope scattering, and wave-like tunnelling between branches, on forces from r²SCAN+rVV10", "program": "The DFT code, phono3py 4.13 and FourPhonon 1.3, with our own scripts for the force constants", "known_error": "In our tests near 300 K, some in PBEsol, crystals that were too anharmonic for this method or had imaginary modes came out at 0.3 to 4 times the measured value."}, "notes": ["Mg and Hg are ordered here on sites with like surroundings, over which a real sample may mix them at random. The conductivity is the ordered model's. Scattering by disorder is left out, so the disordered alloy's may be several times lower, above all where it mixes unlike masses.", "Wavevectors q are in the reciprocal axes of the conventional cell.", "The values leave out spin–orbit coupling.", "The remaining notes are on the crystal's structure and ground state.", "The gap in r²SCAN+rVV10 is typically 20 to 30% too narrow, by our tests.", "With spin–orbit coupling a gap in r²SCAN+rVV10 is usually too narrow, so it needn't be nearer the real one than the gap without."], "caution": "Some of these results are doubtful; see the notes after them.", "values": {"conductivity_W_per_m_K": null}, "structure": {"cell": {"a": 5.789, "c": 11.845}, "sites": [["Mg", "2a", 0, 0, 0], ["Hg", "2b", 0, 0, 0.5], ["Zn", "4d", 0, 0.5, 0.25], ["Se", "8i", 0.2421, 0.2421, 0.1352]], "relaxed_in": "r²SCAN+rVV10", "starting_structure": "a calculated one from the Alexandria database"}, "ground_state": {"method": "r²SCAN+rVV10", "program": "dft", "energy_above_hull_meV_per_atom": 29, "magnetic_order": "none"}, "notes_on_the_results": {"notes": ["The conductivity isn't settled, since in displacements as large as thermal motion's at 600 K the cubic forces are 32.6% of the harmonic ones, and we trust force constants of the lattice at rest only up to 30%. Its phonons' widths are on average 5.8% of their frequencies. The fitted force constants give no imaginary phonon.", "The solution itself came to 1.09 W/(m K), as a mean over directions. That and the figures below may be far off, and count as no values. In our tests, crystals that were too anharmonic mostly came out at 0.4 to 0.9 times their measured conductivities, but CuI at 4 times. The force constants were fitted to the forces in 140 randomly displaced supercells, with Born charges found by perturbation theory with r²SCAN.", "By direction, the solution came to 1.17 W/(m K) in the plane of a and b, and 0.95 along c.", "The heat capacity is 1.65 MJ/(m³ K). In displacements as large as classical thermal motion's, the cubic forces are 33% of the harmonic ones. The strongest bonds set that figure, which says little of a loosely held atom. Over all the modes, most of which carry little heat, the phonons' widths are on average 5.8% of their frequencies, and would be 3.4% without four-phonon scattering. Four-phonon collisions make 38% of the scattering of those that carry the heat.", "Half of the heat is carried by phonons below 30 cm⁻¹, and nine tenths below 105, in a spectrum that reaches 329 and whose widest gap runs from 228 to 282. Half is carried by free paths of over 7.3 nm, in modes that hold 1.1% of the heat capacity. Half is carried by phonons that are faster than 1.6 km/s, and half by those that live longer than 4.6 ps. These medians follow whichever modes still carry the heat, so more scattering can raise them.", "By frequency, in steps of 20 cm⁻¹ from zero, the shares of the heat are 35, 18, 13, 14, 8, 6 and 2%, with 4% above 140. By branch, counted from the lowest at each wavevector, the first 6 carry 22, 19, 12, 9, 7 and 4%, and the other 18 together 27%.", "These are the 8 modes with the largest shares of the heat on this mesh of 1,210 wavevectors, each with its number of equivalent wavevectors, its frequency, speed and lifetime, and their joint share: branch 2 at q = (1/11, 0, 0), ×4, 11 cm⁻¹, 2.0 km/s, 96 ps, 5.2%; branch 1 at q = (1/11, 0, 0), ×4, 10 cm⁻¹, 1.9 km/s, 110 ps, 4.9%; branch 3 at q = (1/11, 0, 0), ×4, 19 cm⁻¹, 3.4 km/s, 29 ps, 4.5%; branch 1 at q = (1/11, 0, 1/5), ×8, 11 cm⁻¹, 1.4 km/s, 82 ps, 3.9%; branch 3 at q = (0, 0, 1/5), ×2, 21 cm⁻¹, 3.5 km/s, 34 ps, 3.0%; branch 2 at q = (1/11, 1/11, 1/5), ×8, 15 cm⁻¹, 1.5 km/s, 55 ps, 2.5%; branch 1 at q = (1/11, 1/11, 0), ×4, 10 cm⁻¹, 1.3 km/s, 100 ps, 2.0%; branch 2 at q = (1/11, 0, 1/5), ×8, 18 cm⁻¹, 2.0 km/s, 21 ps, 2.0%. The modes nearest Γ also stand for the longer waves that the mesh misses, so their shares, and those of the lowest frequencies, depend on the mesh. The four-phonon rates are sampled at random, so the lifetime and share of a mode that is scattered mostly that way can be far off.", "It would be 59% higher without four-phonon scattering, 1% higher with one isotope of each element, and the same by relaxation times, which treat every collision as resisting the flow. Tunnelling between modes gives 14% of it, or 0.16 W/(m K), which is left out of the shares of the heat above. Our own correction for the longest sound waves, which phono3py's mesh samples poorly, gives 12% of the conductivity. In grains of 100 nm, whose walls scatter every phonon, it is 0.85 W/(m K), or 78% as much. Of the heat in those grains, tunnelling aside, half is carried below 55 cm⁻¹ and nine tenths below 112, and the lowest three branches carry 39%. With the bulk crystal's tunnelling, the conductivity within such a grain is 0.92 W/(m K) along a, 0.92 along b and 0.70 along c. Tunnelling isn't calculated again for the mean values without four-phonon scattering, with one isotope of each element and in grains, but is held at 0.16 W/(m K).", "By the fitted force constants, the lowest optical mode at Γ is 40 cm⁻¹, moving the atoms mostly perpendicular to c, with 49% of its kinetic energy on Hg, 26% on Se and 26% on Zn; and the lowest mode of the waves that double the cell, at the zone-boundary point q = (0, 0, 1), is 28 cm⁻¹, moving the atoms mostly perpendicular to c, with 75% of its kinetic energy on Hg and 19% on Se. Under 40 cm⁻¹ the fit can be off by tens of cm⁻¹, and can hide a weak instability.", "At 600 K its phonons are strongly damped. Heat then also shifts their frequencies, which is left out, and can change the value by a third or more.", "A separate calculation of its harmonic spectrum, by frozen waves, found no imaginary mode at its own wavevectors."]}, "run_times": {"this_property": ["Drawing of randomly displaced supercells: 1 s on 4 vCPUs (Intel Xeon).", "r²SCAN+rVV10 single point, 45 runs: from 11 s (24 atoms, 9 k-points) to 59 s (40 atoms, 9 k-points) on 4 vCPUs, summing to 19 min.", "r²SCAN+rVV10 single point, 97 runs: from 7 s (32 atoms, 9 k-points) to 27 s (40 atoms, 12 k-points) on 16 vCPUs (AMD EPYC), summing to 23 min.", "r²SCAN+rVV10 single point, 2 runs (40 atoms, 12 k-points): 3 s each on one H100 GPU.", "r²SCAN DFPT permittivity and Born charges with their ground state (8 atoms, 147 k-points, further k-points of its own for the field's response): 34 s on 16 vCPUs (AMD EPYC).", "phono3py and FourPhonon, phonon Boltzmann transport with three-phonon scattering and randomly sampled four-phonon processes, after a fit of force constants to given forces (8 atoms, 1,210 three-phonon q-points): 2.8 min on 16 vCPUs (AMD EPYC).", "Together these used 8.3 vCPU-hours and 6 s of an H100."]}}